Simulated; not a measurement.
{"formula": "BaDy2O4", "space_group": "Pnma", "property": "Bader charges", "method": {"name": "r²SCAN, with Bader's analysis of the density", "program": "our DFT code", "known_error": "In our tests on ten compounds of lanthanides with 4f in the core, our DFT code's charge on the lanthanide was 0.03 to 0.08 e higher than VASP's, and no other element's differed by more."}, "notes": ["A Bader charge is not an oxidation state: in a salt it's usually smaller, and in an alloy it also counts how the atoms share the space.", "Our own script averages the atoms' charges, and gives any maximum of the density on a bond between two like atoms of a non-metal or metalloid to those atoms.", "The remaining notes are on the crystal's structure and ground state.", "Dy is calculated as trivalent, with its 4f electrons held in the core, so their moment and levels are left out. Its PAW file is pslibrary's, regenerated with an added f projector that was set by agreement with VASP.", "The gap in r²SCAN is usually too narrow, but the 4f levels that are left out, above all Pr's and Tb's, can really lie inside a wide gap, and make the real one narrower still."], "caution": "The crystal's structure or ground state is in some doubt; see the notes after the results.", "structure": {"cell": {"a": 10.405, "b": 3.453, "c": 12.108}, "sites": [["Ba", "4c", 0.2471, 0.25, 0.149], ["Dy", "4c", 0.0742, 0.25, 0.389], ["Dy", "4c", 0.0777, 0.25, 0.8908], ["O", "4c", 0.0704, 0.25, 0.5744], ["O", "4c", 0.2902, 0.25, 0.8408], ["O", "4c", 0.3841, 0.25, 0.5181], ["O", "4c", 0.4817, 0.25, 0.2828]], "relaxed_in": "r²SCAN", "starting_structure": "a calculated one from the Materials Project"}, "values": {"mean_charges_e": {"Ba": 1.51, "Dy": 2.14, "O": -1.45}, "mean_basin_volumes_Å3": {"Ba": 22.2, "Dy": 13.6, "O": 14.8}}, "ground_state": {"method": "r²SCAN", "program": "our DFT code", "energy_above_hull_meV_per_atom": 0, "magnetic_order_without_4f_moments": "none"}, "notes_on_the_results": {"notes": ["The remaining notes are on the crystal's structure and ground state.", "Learned potentials relaxed some other structures of this formula and put them higher, and DFT didn't calculate them, so one may still be lower."]}, "run_times": {"this_property": ["Our DFT code, r²SCAN single point with Bader charges (28 atoms, 108 k-points): 17 s on 16 vCPUs (AMD EPYC)."]}}